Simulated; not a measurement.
{"formula": "Y2TiIr3", "space_group": "P6_3/mmc", "property": "relaxed structure and formation energy", "method": {"name": "r²SCAN", "program": "dft", "known_error": "On alloys and other crystals with few anions or none in our tests, it missed measured formation enthalpies by 0.05 eV per atom and volumes by 1.5% on average. Its competing phases and elements may have used any of our builds. Put on one zero, their energies agreed within 0.13 meV per atom in nine of ten, but about one magnetic run in fifty ended in another state."}, "notes": ["A learned potential took the relaxation's first steps, and DFT finished it. No distortion of lower symmetry was looked for, except any that an order of spins or orbitals brings, so the crystal may be unstable against one.", "The values with spin–orbit coupling rest on a further run, with no atom moved. All the others leave it out.", "The hull is built from a list of measured and predicted phases of these elements, in the same method. Most of those were relaxed by a learned potential and then loosely by DFT, which in a few left the potential's cell as it was.", "In our tests the cohesive energies of 22 transition metals missed by 0.4 eV per atom on average, and a compound carries its elements' errors in proportion.", "The states at the Fermi level are averaged over about 0.1 eV.", "The formation energy is relative to hcp Y (ferromagnetic in r²SCAN, unlike the real metal; the moments lower that metal by about 40 meV per Y atom), ω-Ti (lower in r²SCAN than its usual form) and fcc Ir.", "Our list of phases has no other structure of this formula, so none was compared."], "values": {"formation_energy_eV_per_atom": -0.98, "energy_above_hull_meV_per_atom": 0, "cohesive_energy_eV_per_atom": 6.7, "band_gap_eV": 0.0, "states_at_fermi_level_per_eV_per_atom": 0.42, "unenhanced_sommerfeld_coefficient_mJ_per_K2_per_mol_of_atoms": 0.98, "density_g_per_cm3": 12.19, "volume_Å3_per_atom": 18.22, "magnetic_order": "none", "formation_energy_with_spin_orbit_eV_per_atom": -0.977, "band_gap_with_spin_orbit_eV": 0.0, "states_at_fermi_level_with_spin_orbit_per_eV_per_atom": 0.41, "dimensions_of_bonding": 3, "is_polar": false, "nearest_neighbours_Å": {"Ti–Ir": 2.6, "Y–Ir": 2.96}, "neighbours": {"Y": "9 Ir (3 at 2.96 and 6 at 3.19 Å), 4 Y (1 at 3.05 and 3 at 3.38 Å) and 3 Ti at 3.27 Å", "Ti": "6 Ir at 2.60 Å and 6 Y at 3.27 Å [icosahedron]", "Ir": "2 Ti at 2.60 Å, 4 Ir (2 at 2.74 and 2 at 2.86 Å) and 6 Y (2 at 2.96 and 4 at 3.19 Å) [icosahedron]"}, "lowest_mixture_of_other_formulas": [{"formula": "Y4Ir3", "space_group": "R-3m", "share_of_atoms": 0.467, "formation_energy_eV_per_atom": -0.859, "structure_is_from": "Alexandria"}, {"formula": "TiIr", "space_group": "Cmmm", "share_of_atoms": 0.333, "formation_energy_eV_per_atom": -0.957, "structure_is_from": "OQMD"}, {"formula": "YIr2", "space_group": "Fd-3m", "share_of_atoms": 0.2, "formation_energy_eV_per_atom": -0.872, "structure_is_from": "the Materials Project"}], "energy_above_that_mixture_meV_per_atom": -86}, "structure": {"cell": {"a": 5.6, "c": 8.049}, "sites": [["Y", "4f", "1/3", "2/3", 0.0607], ["Ti", "2a", 0, 0, 0], ["Ir", "6h", 0.8299, 0.6598, 0.25]], "relaxed_in": "r²SCAN", "before_relaxation": {"source": "a guess, made by putting other elements into another crystal's structure, and relaxing or resizing it with learned potentials", "space_group": "P6_3/mmc", "cell": {"a": 5.599, "c": 8.086}, "sites": [["Y", "4f", "1/3", "2/3", 0.0626], ["Ti", "2a", 0, 0, 0], ["Ir", "6h", 0.8296, 0.6592, 0.25]]}}, "notes_on_the_results": {"notes": ["The relaxed crystal is itself among the listed phases, one built by analogy with a form of Y₂MnIr₃.", "No lower state came from starting with parallel or opposed spins."]}, "run_times": {"relaxation_and_ground_state": ["The learned potential PET-MAD, first guess at the structure, which DFT may not use (12 atoms): 12 s on 4 vCPUs (AMD EPYC).", "r²SCAN single point, 9 runs (12 atoms): from 10 s (240 k-points, light settings) to 36 s (486 k-points) on 4 vCPUs (AMD EPYC), summing to 3.2 min.", "r²SCAN single point, 3 runs (24 atoms, spin-polarised, light settings): from 21 s (147 k-points) to 25 s (120 k-points) on 16 vCPUs (AMD EPYC), summing to 71 s.", "r²SCAN relaxation (12 atoms, 245 k-points, 5 steps): 10 s on 16 vCPUs (AMD EPYC).", "r²SCAN single point with band energies (12 atoms, 245 k-points, bands at 95 k-points): 10 s on 16 vCPUs (AMD EPYC).", "r²SCAN single point with density of states (12 atoms, 100 k-points, 800-point k-mesh for the density of states): 21 s on 4 vCPUs (AMD EPYC).", "r²SCAN+SOC single point with density of states (12 atoms, 100 k-points, 800-point k-mesh for the density of states): 20 s on 16 vCPUs (AMD EPYC).", "Together these used 45 vCPU-minutes."]}}